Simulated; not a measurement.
{"formula": "CaCu2(P2O7)2", "space_group": "P-1", "property": "relaxed structure and formation energy", "method": {"name": "r²SCAN", "program": "dft", "known_error": "On oxides and halides in our tests, it missed measured formation enthalpies by 0.07 eV per atom and volumes by 1% on average. Its competing phases and elements may have used any of our builds. Put on one zero, their energies agreed within 0.13 meV per atom in nine of ten, but about one magnetic run in fifty ended in another state."}, "notes": ["The hull is built from a list of measured and predicted phases of these elements, in the same method. Most of those were relaxed by a learned potential and then loosely by DFT, which in a few left the potential's cell as it was.", "In our tests the cohesive energies of 22 transition metals missed by 0.4 eV per atom on average, and a compound carries its elements' errors in proportion.", "A label such as Cu1 counts that element's sites, in the structure's order.", "The formation energy is relative to fcc Ca, fcc Cu, black P (measured enthalpies usually start from red P or else from white P, which lies higher) and O₂ molecules.", "Our list of phases has no other structure of this formula, so none was compared.", "The relaxed crystal is itself among the listed phases, one from the Materials Project.", "In our tests on oxides and fluorides of Cu or Ag that is beyond divalent, the gap in r²SCAN was typically 45 to 65% narrower than HSE06's, which may itself be too wide."], "structure": {"cell": {"a": 5.289, "b": 7.88, "c": 12.699, "alpha": 90.89, "beta": 92.59, "gamma": 89.8}, "sites": [["Ca", "2i", 0.2129, 0.1788, 0.2283], ["Cu", "2i", 0.2297, 0.1443, 0.8787], ["Cu", "2i", 0.2628, 0.6401, 0.6228], ["P", "2i", 0.1889, 0.3019, 0.512], ["P", "2i", 0.2349, 0.5322, 0.8346], ["P", "2i", 0.2655, 0.0289, 0.6678], ["P", "2i", 0.3185, 0.8098, 0.9861], ["O", "2i", 0.0349, 0.442, 0.1988], ["O", "2i", 0.0896, 0.1233, 0.7434], ["O", "2i", 0.1005, 0.6613, 0.4942], ["O", "2i", 0.1391, 0.8514, 0.6574], ["O", "2i", 0.2022, 0.9073, 0.8892], ["O", "2i", 0.1944, 0.842, 0.0862], ["O", "2i", 0.2161, 0.1115, 0.5559], ["O", "2i", 0.2857, 0.6162, 0.9498], ["O", "2i", 0.314, 0.3014, 0.4091], ["O", "2i", 0.3102, 0.4105, 0.6021], ["O", "2i", 0.3424, 0.3537, 0.8463], ["O", "2i", 0.3885, 0.1624, 0.0122], ["O", "2i", 0.4141, 0.627, 0.7611], ["O", "2i", 0.463, 0.975, 0.2994]], "relaxed_in": "r²SCAN", "before_relaxation": {"source": "a calculated one from the Materials Project", "space_group": "P-1", "cell": {"a": 5.419, "b": 7.992, "c": 12.877, "alpha": 90.19, "beta": 93.56, "gamma": 90.21}, "sites": [["Ca", "2i", 0.2051, 0.1844, 0.2307], ["Cu", "2i", 0.2258, 0.1409, 0.8806], ["Cu", "2i", 0.2658, 0.6395, 0.6212], ["P", "2i", 0.1903, 0.301, 0.5116], ["P", "2i", 0.2353, 0.5297, 0.8327], ["P", "2i", 0.2705, 0.0261, 0.6699], ["P", "2i", 0.3147, 0.8033, 0.9874], ["O", "2i", 0.0295, 0.4435, 0.2043], ["O", "2i", 0.0908, 0.1143, 0.7426], ["O", "2i", 0.0945, 0.6638, 0.4927], ["O", "2i", 0.1454, 0.8499, 0.6559], ["O", "2i", 0.1839, 0.9047, 0.8951], ["O", "2i", 0.2003, 0.8243, 0.0891], ["O", "2i", 0.2274, 0.1134, 0.5587], ["O", "2i", 0.283, 0.612, 0.9475], ["O", "2i", 0.3039, 0.298, 0.4078], ["O", "2i", 0.3169, 0.4114, 0.5984], ["O", "2i", 0.335, 0.3511, 0.8444], ["O", "2i", 0.3988, 0.1632, 0.0134], ["O", "2i", 0.4181, 0.6223, 0.7618], ["O", "2i", 0.4628, 0.9796, 0.294]]}}, "values": {"formation_energy_eV_per_atom": -2.032, "energy_above_hull_meV_per_atom": 84, "cohesive_energy_eV_per_atom": 5.04, "band_gap_eV": 0.87, "gap_is_direct": false, "least_direct_gap_eV": 0.92, "density_g_per_cm3": 3.24, "volume_Å3_per_atom": 12.59, "magnetic_order": "none", "dimensions_of_bonding": 3, "is_polar": false, "nearest_neighbours_Å": {"P–O": 1.48, "Cu–O": 1.82, "Ca–O": 2.25}, "neighbours": {"Ca": "8 O at 2.25 to 2.94 Å [1 more O at 3.19 Å]", "Cu1 and Cu2": "5 O (4 at 1.82 to 1.90 and 1 at 2.31 to 2.34 Å) [distorted CuO₅ square pyramid]", "P1, P2, P3 and P4": "4 O at 1.48 to 1.61 Å", "O1 and O14": "1 P at 1.48 Å and 1 Ca at 2.25 to 2.30 Å", "O2, O3, O10 and O11": "1 P at 1.52 to 1.56 Å and 1 Cu at 1.82 to 1.85 Å (P–O–Cu 113 to 138°)", "O4, O5 and O13": "1 P at 1.55 to 1.56 Å, 1 Cu at 1.84 to 1.90 Å (P–O–Cu 110 to 132°) and 1 Ca at 2.43 to 2.68 Å", "O6": "1 P at 1.48 Å and 1 Cu at 2.31 Å (P–O–Cu 130°)", "O7 and O8": "2 P at 1.58 to 1.61 Å (131 to 136° apart)", "O9": "1 P at 1.49 Å, 1 Cu at 2.34 Å and 1 Ca at 2.51 Å", "O12": "1 P at 1.56 Å, 1 Cu at 1.86 Å (P–O–Cu 115°) and 1 Ca at 2.94 Å"}, "shortest_distances_of_other_pairs_Å": {"Ca–Cu": 3.5}, "lowest_mixture_of_other_formulas": [{"formula": "Cu2P2O7", "space_group": "C2/c", "share_of_atoms": 0.524, "formation_energy_eV_per_atom": -1.811, "structure_is_from": "the Materials Project"}, {"formula": "CaP2O6", "space_group": "Cc", "share_of_atoms": 0.429, "formation_energy_eV_per_atom": -2.721}, {"formula": "O2", "space_group": "C2/m", "share_of_atoms": 0.048, "formation_energy_eV_per_atom": -0.028, "structure_is_from": "the Materials Project"}], "energy_above_that_mixture_meV_per_atom": 84}, "notes_on_the_results": {"notes": ["DFT reaches this structure both by itself and after a learned potential has taken the relaxation's first steps. No distortion of lower symmetry was looked for, except any that an order of spins or orbitals brings, so the crystal may be unstable against one.", "Through its 8 O, Ca shares edges with 2 Cu and 1 P, and corners with 2 Cu and 6 P. Through its 5 O, each Cu shares an edge with 1 Ca, and corners with 1 Ca and 5 P. Through its 4 O, each P shares an edge with 0 to 1 Ca, and corners with 1 to 2 Ca, 2 to 3 Cu and 1 P (P–O–P 131 to 136°).", "No lower state came from starting with parallel or opposed spins.", "The band gap is indirect, from the zone-boundary point k = (0.5, 0.5, 0) to the zone-boundary point k = (0.5, 0, 0). The least direct gap lies at the zone-boundary point k = (0.5, 0, 0). Here k is in the reciprocal axes of the conventional cell."]}, "run_times": {"relaxation_and_ground_state": ["The learned potential PET-MAD, first guess at the structure, which DFT may not use (42 atoms): 29 s on 4 vCPUs (AMD EPYC).", "r²SCAN single point, 7 runs (42 atoms): from 10 s (24 k-points, light settings) to 33 s (96 k-points) on 16 vCPUs (AMD EPYC), summing to 2.7 min.", "r²SCAN relaxation, 2 runs (42 atoms): 20 s (20 k-points, 7 steps) and 43 s (36 k-points, 9 steps) on 16 vCPUs (AMD EPYC).", "r²SCAN single point with band energies, 2 runs (42 atoms, 40 k-points): 33 s (bands at 52 k-points) and 79 s (bands at 170 k-points) on 16 vCPUs (AMD EPYC).", "Together these used 92 vCPU-minutes."]}}